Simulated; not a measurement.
{"material": "Pa-3 PdSb₂(100) on Pm-3n V₃Ge(100)", "family": "joints between two conductors", "design": {"substrate": "V3Ge", "film": "PdSb2", "fit": 1}, "method": "One abrupt interface between two stoichiometric slabs in vacuum, at 0 K, with the film strained to the substrate. Indices are on the axes of each space group's standard setting. Each crystal was relaxed beforehand in r²SCAN+rVV10 in VASP. The learned potential PET-MAD ranked its faces and endings, and with D3 chose the arrangement, and but for magnetic metals and some other magnets set the film's thinning and inner displacements and each slab's far face, which DFT holds as they are. r²SCAN+rVV10 in our DFT code (PAW, 480 eV, dipole correction) relaxed up to 6 Å on each side of the interface, and the same atoms of each slab alone, for up to three pairs of endings. The values are those of the pair with the highest work of separation less the cost of its two cuts, which is the potential's less what the bare slabs gain in DFT.", "check_against_measurements": {"summary": "The works were compared with published values for 30 pairs. The 6 pairs of solid elements, whose values rest on estimated surface energies, were 0.27 J/m² off (root mean square), but the 24 of a metal on a carbide, nitride or boride, mostly measured as liquid drops and then raised by 28% (the median by which the solid metals' calculated surface energies exceed their liquids' measured surface tensions), were 1.3 J/m² too high on average, and their differences hardly beat predicting none (1.15 against 1.26 J/m²). The work functions of 41 faces, nearly all of elements, were 0.31 eV off, and 0.11 eV too low on average. Works between other compounds, and the distance, are unchecked. About a fifth of the library was added after this comparison: most of its magnets, ordered alloys and semimetals, every crystal of over 24 atoms, and those with Pr, Nd or a noble gas.", "properties": {"work of separation": {"bar": "missed, with an error in a change of 1.18 J/m², against a bar of 0.45 and 1.44 for predicting no change", "least_change_taken_as_resolved": "1.45 J/m²"}, "contact potential": {"bar": "missed, with an error in a change of 0.41 eV, against a bar of 0.30 and 0.82 for predicting no change", "least_change_taken_as_resolved": "0.45 eV"}}}, "warnings": ["V₃Ge is taken to have no magnetic order, and so has no spin here, whether or not r²SCAN would give it a moment.", "Nothing tests how far the two crystals would react in time, or whether this interface could be grown. Other faces, endings or oxygen contents can give very different values."], "caution": "Some of these results are doubtful; see the notes after them.", "substrate": {"formula": "V3Ge", "space_group": "Pm-3n", "lattice_lengths_A": [4.73, 4.73, 4.73], "face": "(100)", "cells_in_the_ending": 1, "outer_planes_before_relaxing": "V, V₂Ge at 1.2 Å, V at 2.4 Å", "on_the_relaxed_bare_face": "each element's outermost atom lies at a depth of 0.0 Å for V and 1.0 Å for Ge", "bare_work_function_eV": 3.71}, "film": {"formula": "PdSb2", "space_group": "Pa-3", "lattice_lengths_A": [6.495, 6.495, 6.495], "face": "(100)", "cells_in_the_ending": 1, "outer_planes_before_relaxing": "Sb₂, Pd₂ at 0.8 Å, Sb₂ at 1.6 Å", "on_the_relaxed_bare_face": "each element's outermost atom lies at a depth of 0.0 Å for Sb and 0.8 Å for Pd", "note": "The lattice lengths are the unstrained crystal's, and the bare levels the strained film's.", "bare_work_function_eV": 4.61}, "fit": "1 cell of PdSb₂(100) on 2 of V₃Ge(100), with [001] along [011], in 44.7 Å² and 64 atoms; the film is strained by +3.0% and +3.0% in the plane and −2.5% along its normal", "values": {"work_of_separation_J_per_m2": 2.81, "shortest_distance_across_A": 2.56, "contact_potential_eV": 0.89}, "standard_errors": {}, "definitions": {"work_of_separation_J_per_m2": "The energy to part the interface into two relaxed slabs, with the film still strained.", "shortest_distance_across_A": "The shortest distance between an atom of the substrate and one of the film.", "contact_potential_eV": "The film's work function less the substrate's, on the bare faces that join."}, "search": ["the learned potential PET-MAD, with D3's dispersion, relaxed 32 placings of 2 pairs of endings, and has a work of separation of 3.03 J/m² for this one", "V₃Ge ends, before relaxing and in one cell of its face, in V, V₂Ge at 1.2 Å, V at 2.4 Å", "PdSb₂ ends, before relaxing and in one cell of its face, in Sb₂, Pd₂ at 0.8 Å, Sb₂ at 1.6 Å"], "other_endings": ["in the same DFT with V₃Ge ending in V₂Ge, V at 1.2 Å, V₂Ge at 2.4 Å, which ranks 0.61 J/m² behind: contact potential +0.34 eV and work of separation 2.19 J/m², with a bare work function of 4.26 eV for V₃Ge and Sb–V nearest across (its joined cell's furthest atom, of Sb, moved 0.39 Å)"], "bonding": "shortest distance across 2.56 Å (Pd–Ge, the film's atom first); contacts within 1.17 times their covalent radii and 0.7 Å of both atoms' shortest: Pd–Ge 4.5 per nm² at 2.56–2.64 Å, Sb–V 17.9 per nm² at 2.62–3.05 Å, Pd–V 17.9 per nm² at 2.73–2.99 Å", "structure": {"cell_A": [[4.73, 4.73, 0.0], [-4.73, 4.73, 0.0], [0.0, 0.0, 35.84]], "symbols": "V V Ge V V V Ge V V V Ge V V V Ge V V V Ge V V V Ge V V V Ge V V V Ge V V V Ge V V V Ge V Sb Sb Pd Pd Sb Sb Sb Sb Pd Pd Sb Sb Sb Sb Pd Pd Sb Sb Sb Sb Pd Pd Sb Sb", "substrate_atoms": 40, "positions_from_the_learned_potential_A": [[-3.7, 4.73, 6.81], [-1.04, 4.73, 6.81], [2.36, 2.37, 6.74], [-0.0, 2.37, 7.78], [-2.37, 5.91, 9.08], [2.36, 3.55, 9.08], [4.73, 4.73, 9.14], [0.0, 2.37, 10.23], [-3.55, 4.73, 11.43], [-1.18, 4.73, 11.43], [2.36, 2.36, 11.43], [-0.0, 2.37, 12.6], [-2.37, 5.92, 13.79], [2.36, 3.56, 13.77], [-0.0, 0.0, 13.77], [-0.01, 2.38, 15.02], [-3.63, 4.73, 16.14], [-1.18, 4.75, 16.09], [2.35, 2.41, 16.11], [-0.02, 2.35, 17.28], [1.03, 4.73, 6.81], [3.69, 4.73, 6.81], [2.36, 7.1, 6.74], [-0.0, 7.1, 7.78], [2.36, 5.91, 9.08], [-2.37, 3.55, 9.08], [-0.0, 4.73, 9.14], [0.0, 7.09, 10.23], [1.18, 4.73, 11.43], [3.55, 4.73, 11.43], [2.36, 7.09, 11.43], [0.0, 7.1, 12.61], [2.36, 5.91, 13.78], [-2.37, 3.56, 13.76], [-0.01, 4.74, 13.76], [-0.01, 7.1, 15.05], [1.16, 4.75, 16.07], [3.64, 4.73, 16.13], [-2.37, 2.38, 16.08], [-0.03, 7.06, 17.34], [3.68, 5.66, 29.1], [2.3, 2.31, 29.08], [-0.11, 8.03, 28.24], [-0.06, 3.24, 28.24], [1.01, 5.64, 27.94], [-2.44, 4.37, 27.93], [-0.56, 1.44, 26.17], [-1.92, 7.53, 26.17], [-2.91, 5.12, 25.4], [1.76, 5.18, 25.4], [-0.6, 3.99, 24.69], [0.63, 7.5, 24.68], [2.89, 5.06, 22.95], [-2.99, 6.31, 22.98], [-0.72, 7.48, 22.23], [-0.6, 2.66, 22.31], [0.3, 5.08, 21.63], [-3.0, 3.68, 21.83], [-0.03, 1.67, 19.85], [3.37, 3.55, 19.53], [-2.4, 6.03, 18.41], [2.48, 5.84, 18.39], [0.07, 4.7, 18.65], [-3.14, 3.62, 18.92]], "relaxed_positions_A": [[-3.7, 4.73, 6.81], [-1.04, 4.73, 6.81], [2.36, 2.37, 6.74], [-0.0, 2.37, 7.78], [-2.37, 5.91, 9.08], [2.36, 3.55, 9.08], [4.73, 4.73, 9.14], [0.0, 2.37, 10.23], [-3.55, 4.73, 11.43], [-1.18, 4.73, 11.43], [2.36, 2.36, 11.43], [-0.0, 2.38, 12.59], [-2.37, 5.93, 13.8], [2.36, 3.57, 13.77], [-0.0, 0.02, 13.78], [-0.01, 2.4, 15.04], [-3.65, 4.76, 16.17], [-1.18, 4.77, 16.11], [2.34, 2.43, 16.11], [-0.02, 2.39, 17.35], [1.03, 4.73, 6.81], [3.69, 4.73, 6.81], [2.36, 7.1, 6.74], [-0.0, 7.1, 7.78], [2.36, 5.91, 9.08], [-2.37, 3.55, 9.08], [-0.0, 4.73, 9.14], [0.0, 7.09, 10.23], [1.18, 4.73, 11.43], [3.55, 4.73, 11.43], [2.36, 7.09, 11.43], [-0.0, 7.1, 12.6], [2.37, 5.93, 13.78], [-2.37, 3.57, 13.77], [-0.01, 4.75, 13.77], [-0.01, 7.11, 15.04], [1.15, 4.76, 16.11], [3.63, 4.74, 16.14], [-2.37, 2.4, 16.08], [-0.03, 7.07, 17.36], [3.75, 5.57, 29.16], [2.37, 2.22, 29.15], [-0.04, 7.94, 28.3], [0.01, 3.15, 28.31], [1.08, 5.55, 28.01], [-2.37, 4.28, 28.0], [-0.49, 1.35, 26.24], [-1.85, 7.44, 26.23], [-2.84, 5.03, 25.46], [1.83, 5.09, 25.47], [-0.52, 3.9, 24.76], [0.7, 7.41, 24.75], [2.93, 4.97, 23.01], [-2.93, 6.18, 23.03], [-0.67, 7.38, 22.31], [-0.56, 2.55, 22.36], [0.33, 4.99, 21.71], [-2.95, 3.55, 21.86], [-0.02, 1.61, 19.9], [3.39, 3.52, 19.57], [-2.4, 6.02, 18.4], [2.5, 5.83, 18.37], [0.08, 4.73, 18.7], [-3.09, 3.6, 18.94]], "largest_force_eV_per_A": 0.028}, "notes_on_the_results": {"warnings": ["The joined cell has rearranged, moving an atom of Sb in PdSb₂ by 1.4 Å, and another search could end elsewhere."]}, "run_times": ["structure search with the learned potential PET-MAD and D3 (64 atoms): 256 s on 16 vCPUs (AMD EPYC).", "r²SCAN+rVV10 relaxation of a slab in our DFT code, 5 runs (24 to 64 atoms): 64 to 265 s each on 16 vCPUs (AMD EPYC).", "r²SCAN+rVV10 single point of a slab in our DFT code, 5 runs (24 to 64 atoms): 45 to 183 s each on 16 vCPUs (AMD EPYC, Intel Xeon)."]}